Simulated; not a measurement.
{"formula": "CuSO4", "space_group": "Pnma", "property": "the electronic and static permittivities, Born charges and optical vibrations at Γ", "method": {"name": "the dielectric response, starting from the crystal as relaxed in r²SCAN+rVV10", "program": "our DFT code", "run_in": "r²SCAN+rVV10, with HSE06's ε∞", "as_run": ["Our DFT code calculated the vibrations at Γ and the Born charges in r²SCAN+rVV10, from the forces and the Berry phases with atoms moved, for the relaxed crystal, in its magnetic order. Perturbation theory here doesn't take that functional with spin, so the electronic permittivity is HSE06's, on the same structure. In our tests HSE06's electronic permittivity was 5% below the measured one in MnO, and 7 to 25% below PBEsol+U's in four oxides."], "by_quantity": ["birefringence: HSE06, on the structure from r²SCAN+rVV10, of the electrons alone, at long wavelengths; in size", "electronic permittivity: HSE06, on the structure from r²SCAN+rVV10", "refractive index: HSE06, on the structure from r²SCAN+rVV10, of the electrons alone, at long wavelengths"], "in_general": "Perturbation theory gives the electronic permittivity and, except in most magnets, the Born charges. Where it can't take the ground state's functional, another stands in. Harmonic vibrations give the ions' part. Against measurements, r²SCAN's electronic permittivity was typically 5% off (HSE06's 2%), at worst 31% high or 66% low, and the top frequency 3%. Across 120 crystals, r²SCAN's static permittivity was typically 4% off below 20, and 21% above. Our DFT code gives the electrons' response and force constants. A repeat uses VASP. Our own scripts take slopes where runs give only forces or Berry phases, impose symmetry and sum rules, find the modes, and apply Gonze and Lee's formulas."}, "notes": ["Our DFT code calculated the vibrations at Γ and the Born charges in r²SCAN+rVV10, from the forces and the Berry phases with atoms moved, for the relaxed crystal, in its magnetic order. Perturbation theory here doesn't take that functional with spin, so the electronic permittivity is HSE06's, on the same structure. In our tests HSE06's electronic permittivity was 5% below the measured one in MnO, and 7 to 25% below PBEsol+U's in four oxides."], "values": {"electronic_permittivity": "3.03 (in HSE06, on the structure from r²SCAN+rVV10)", "static_permittivity": 7.0, "refractive_index": "1.74 (in HSE06, on the structure from r²SCAN+rVV10)", "birefringence": "0.02 (in HSE06, on the structure from r²SCAN+rVV10)", "lowest_optical_vibration_at_Γ_in_cm⁻¹": "80 (in r²SCAN+rVV10)", "highest_vibration_at_Γ_without_the_longitudinal_shift_in_cm⁻¹": "1188 (in r²SCAN+rVV10)", "highest_vibration_at_Γ_with_the_longitudinal_shift_in_cm⁻¹": 1291}, "structure": {"cell": {"a": 8.38, "b": 6.604, "c": 4.823}, "sites": [["Cu", "4a", 0, 0, 0], ["S", "4c", 0.1836, 0.25, 0.4522], ["O", "4c", 0.1338, 0.25, 0.7411], ["O", "4c", 0.3658, 0.25, 0.4312], ["O", "8d", 0.1314, 0.0632, 0.3126]], "relaxed_in": "r²SCAN+rVV10", "starting_structure": "a measured one from the Crystallography Open Database"}, "notes_on_the_results": {"notes": ["Electronic permittivity ε∞, with the ions held: 3.06 along a, 3.04 along b and 2.99 along c, with a mean of 3.03. Well below the gap and above the vibrations, the mean gives a refractive index of 1.740, and the birefringence is 0.020.", "Born charges in e, as means over directions: Cu +2.30 (principal values +1.98, +2.34 and +2.59), S +4.15 (principal values +3.81, +3.92 and +4.73), O1 −1.57 (principal values −2.57, −1.19 and −0.96), O2 −1.72 (principal values −3.00, −1.35 and −0.80), O3 −1.58 (principal values −2.95, −0.94 and −0.86).", "Static permittivity, with the ions free and the cell held: 7.86 along a, 6.72 along b and 6.55 along c, with a mean of 7.04. Of the 4.02 that the ions add to the mean, 0.60 comes from the vibration at 146 cm⁻¹ (kinetic energy 59% Cu and 35% O), 0.48 from that at 162 cm⁻¹ (82% Cu and 15% O) and 0.32 from that at 192 cm⁻¹ (58% O and 39% Cu). The lowest vibration that adds 0.1 or more is at 90 cm⁻¹ (93% Cu), and adds 0.28. The polar vibrations' mean frequency, weighted by what each adds and taken over inverse squares, is 182 cm⁻¹. That leaves out those under 90 cm⁻¹, which together add only 0.07.", "Optical vibrations at Γ, without the longitudinal shift, run from 80 to 1188 cm⁻¹, and number 69. The lowest one's kinetic energy is 44% O, 42% Cu and 14% S, and the highest one's 56% O and 44% S. With the field that a long polar wave brings, the highest frequency in any direction is 1291 cm⁻¹.", "For comparison, the crystal was relaxed again and calculated wholly in PBEsol, with a U of 7 eV on Cu, without dispersion forces. Its volume there is 2.1% larger. That gives a mean electronic permittivity of 3.76 and a static one of 8.65, with the lowest vibration at 63 cm⁻¹."]}, "run_times": {"this_calculation": ["Our DFT code, r²SCAN+rVV10 finite-difference Γ-point phonons with their ground state (24 atoms, 90 k-points, spin-polarised): 72 min on 16 vCPUs (Intel Xeon).", "Our DFT code, r²SCAN+rVV10 single point with Berry-phase polarisation, 22 runs (24 atoms, 240 k-points, spin-polarised): 2.8 to 6.5 min each on 16 vCPUs, summing to 89 min.", "Our DFT code, HSE06 single point (24 atoms, 36 k-points, spin-polarised): 5.4 min on 16 vCPUs (Intel Xeon).", "Our DFT code, HSE06 DFPT permittivity and Born charges with their ground state (24 atoms, 36 k-points, spin-polarised): 26 min on 32 vCPUs (Intel Xeon).", "Our DFT code, PBEsol+U single point, 4 runs (24 atoms, spin-polarised): from 9 s (24 k-points, light settings) to 28 s (36 k-points) on 4 vCPUs (AMD EPYC), summing to 68 s.", "Our DFT code, PBEsol+U single point (24 atoms, 144 k-points, spin-polarised): 18 s on 16 vCPUs (AMD EPYC).", "Our DFT code, PBEsol+U search for the lowest filling of the orbitals, 2 runs (24 atoms, 12 k-points, spin-polarised, light settings): 6 to 34 s each on 4 vCPUs (AMD EPYC).", "Our DFT code, PBEsol+U relaxation (24 atoms, 36 k-points, spin-polarised, 7 steps): 76 s on 16 vCPUs (Intel Xeon).", "Our DFT code, PBEsol+U single point with band energies, 3 runs (24 atoms, 144 k-points, spin-polarised): from 32 s (bands at 10 k-points) to 53 s (bands at 96 k-points) on 16 vCPUs (Intel Xeon), summing to 2.0 min.", "Our DFT code, PBEsol+U DFPT Γ-point phonons, permittivity and Born charges with their ground state (24 atoms, 60 k-points, 240-point k-mesh for the field's response in a reduced basis, spin-polarised): 62 min on 16 vCPUs (Intel Xeon).", "Together these used 76 vCPU-hours."]}}